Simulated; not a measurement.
{"material": "amorphous Mo₇₂Ni₁₆Nb₁₂", "nominal_atomic_percent": {"Mo": 72.0, "Nb": 12.0, "Ni": 16.0}, "how_its_cells_were_made": "The learned potential PET-MAD-S 1.6 cooled 6 melts of about 100 atoms (starting temperature 2100 to 2300 K) at 16 to 53 K/ps, with its pressure corrected to DFT's, to 45% of their starting temperature, and then to 300 K in a few ps. VASP, in r²SCAN at one k-point, without spin, then relaxed each glass's atoms and volume at 0 K. So fast a quench leaves more disorder than a real glass has, and the composition may really crystallise or unmix.", "cell": "Number 4 of 5. One cell's values scatter about the glass's.", "atoms_in_the_cell": {"Mo": 72, "Nb": 12, "Ni": 16}, "structure": {"method": "A learned potential's quench, relaxed in r²SCAN by VASP.", "cubic_cell_side_angstrom": 11.557, "positions_angstrom": {"Mo": [[2.97, 6.88, 6.86], [4.0, 9.22, 10.65], [10.77, 6.67, 10.57], [6.2, 5.09, 9.67], [2.45, 5.25, 4.86], [7.83, 8.55, 2.03], [5.56, 2.76, 5.53], [10.11, 5.9, 8.01], [11.39, 3.89, 9.38], [6.67, 10.45, 0.14], [7.52, 3.95, 1.16], [10.13, 8.07, 4.12], [7.15, 2.19, 2.99], [10.41, 8.55, 8.65], [8.83, 8.64, 11.13], [11.34, 1.24, 2.23], [7.5, 9.33, 8.81], [10.5, 5.02, 0.81], [1.72, 0.32, 6.05], [8.7, 4.36, 9.75], [0.53, 4.58, 6.46], [2.24, 1.08, 3.55], [2.9, 11.16, 8.51], [11.56, 5.68, 3.62], [3.72, 6.59, 9.28], [8.93, 11.0, 10.27], [9.73, 3.3, 7.3], [7.09, 4.54, 4.01], [2.05, 10.73, 11.01], [4.62, 11.38, 6.08], [2.9, 2.77, 5.57], [8.86, 7.97, 6.7], [1.11, 10.48, 1.86], [11.48, 10.93, 4.15], [8.34, 2.61, 5.35], [4.41, 3.49, 2.96], [2.31, 9.39, 6.34], [2.63, 8.43, 1.39], [4.38, 0.7, 10.78], [3.27, 5.79, 2.54], [8.56, 1.0, 1.09], [11.35, 9.39, 11.02], [7.35, 7.36, 4.79], [6.11, 7.91, 10.46], [9.59, 1.49, 8.95], [0.27, 7.13, 6.29], [2.41, 4.22, 8.15], [11.22, 9.6, 6.32], [1.65, 8.78, 8.71], [11.38, 0.52, 11.28], [0.06, 11.13, 8.72], [6.75, 2.88, 8.36], [5.84, 11.31, 9.1], [5.02, 5.87, 4.99], [1.4, 3.62, 2.8], [9.83, 2.63, 11.36], [0.75, 2.02, 7.57], [9.74, 10.33, 1.81], [7.1, 1.83, 10.57], [10.85, 7.92, 1.68], [4.15, 10.7, 1.72], [4.53, 9.18, 8.08], [8.86, 6.11, 2.7], [11.47, 2.53, 4.75], [4.16, 1.74, 7.84], [4.81, 0.96, 3.62], [2.99, 10.17, 3.99], [7.39, 5.07, 6.85], [4.76, 4.63, 7.27], [6.08, 6.37, 2.49], [10.35, 0.72, 6.2], [4.16, 3.54, 9.94]], "Nb": [[8.69, 10.2, 4.77], [5.89, 9.57, 3.84], [9.54, 5.36, 5.3], [1.7, 5.07, 10.81], [7.37, 0.69, 7.21], [4.5, 6.06, 0.23], [7.97, 6.27, 0.14], [6.08, 7.23, 7.51], [9.77, 3.46, 2.84], [2.73, 1.46, 1.09], [1.44, 7.94, 3.89], [1.9, 2.0, 9.97]], "Ni": [[1.0, 6.33, 8.66], [6.66, 9.78, 6.4], [5.3, 3.25, 0.5], [4.65, 8.47, 5.65], [1.14, 6.31, 1.39], [8.18, 6.86, 9.15], [5.29, 8.46, 1.28], [3.04, 3.87, 0.81], [4.09, 7.92, 3.4], [7.2, 11.12, 2.58], [9.22, 10.58, 7.61], [0.64, 2.99, 0.44], [6.91, 0.38, 4.85], [5.79, 1.07, 1.25], [1.8, 7.55, 10.87], [9.26, 0.88, 3.7]]}}, "density": {"method": "The volume that VASP's r²SCAN gave after the learned potential's quench.", "known_error": "Against 31 measured amorphous metals it was 3% high on average, and its root-mean-square error in a change was 9%.", "g_per_cm3": 9.64}, "resistivity": {"method": "Calculated by the Kubo–Greenwood formula, in r²SCAN without spin, by our plane-wave PAW DFT code, at 500 eV on a shifted 3×3×3 mesh. The formula's delta function is broadened to a half-width of 0.1 eV at 1/e of its height. The conductivity is averaged over the axes. The structure is VASP's relaxed one, with no thermal motion, so the temperature enters only by the Fermi function. Spin–orbit coupling, localisation beyond the cell, and a real sample's impurities, voids and surfaces are left out.", "known_error": "It narrowly missed our bar on 93 measured amorphous metals with under 40% of Mn, Fe and Co. It was about 10% low on average, and the root-mean-square error of the logarithm was 26% (32% among films), against 53% for one constant. By a split made afterwards, the 71 that are based on transition metals give 21% against 28%, with 83% of clearly different pairs in the right order, where our bar is 85%. All ten that measure over 300 µΩ cm came out at 0.4 to 0.7 of that. Only one of the 93 held nitrogen, and none was a boride or phosphide of an early transition metal.", "cautions": ["Some of these results are doubtful; see the notes after them."], "at_300_k_microohm_cm": 115.0, "at_other_broadenings_microohm_cm": {"0.05 eV": 117.0, "0.2 eV": 109.0, "0.4 eV": 106.0}, "notes_on_the_results": {"cautions": ["In this cell, the program found no broadening at which the conductivity is level at 300 K.", "Among the checked alloys that were calculated at 100 to 200 µΩ cm, one constant did as well as this method (22%), so a small difference from another such alloy may not be real."]}}, "density_of_states": {"method": "Our sums over the same levels, in r²SCAN without spin, by our plane-wave PAW DFT code, each broadened by exp(−x²/s²) with s = 0.15 eV, and counting both spins.", "known_error": "It wasn't checked against measurements. A measured Sommerfeld coefficient is larger than the bare one, by the electrons' coupling to vibrations and spins.", "at_the_fermi_level_per_ev_and_atom": 0.87}, "run_times": ["r²SCAN ground state and Kubo–Greenwood sums in our DFT code (100 atoms): 364 s on 16 vCPUs (AMD EPYC)."]}